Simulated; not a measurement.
{"formula": "TiCu3Ga", "space_group": "Cmcm", "property": "orbital make-up of the electronic states", "method": {"name": "r²SCAN, with Löwdin's projections of the states", "program": "our DFT code", "known_error": "In our tests on 61 crystals, our DFT code and VASP agreed within 0.05 eV on a centre and 1 point on a share nine times in ten, but another choice of orbitals often changes a share by 10 to 60% of itself, and typically moves a centre by 0.1 eV, or by 0.3 for an early metal's d and 0.7 for a metal's p."}, "notes": ["Our DFT code projects the states on free atoms' orbitals, made orthogonal by Löwdin's method, and our own script averages over energy, so counts and shares are approximate.", "A shell's centre is the mean energy of the middle 80% of its filled states, over all its element's atoms, and its marks are the means around their 10% and 90% points. Its count includes its share of the bonds, so a formally empty shell has one too.", "Energies are from the Fermi level, and states are counted down to −12 eV, or −17 for Ti 3d, Ga 4s and Ga 4p. A shell may have gaps between its marks, so its centre is a mean and needn't be a level. Weight in a distant band can pull a mark far out, and the centre too.", "Densities of states are of both spins, and are converged to about 5%, except beside narrow peaks and in dips. Those at the Fermi level are averaged over about 0.1 eV, so beside a steep edge they take in its tail.", "The rest of the states lies in shells that aren't named, such as most elements' outer s, or in no orbital, as between the atoms. Most metals' empty p shells aren't projected on, so their neighbours' counts and shares take in part of that weight."], "structure": {"cell": {"a": 4.093, "b": 15.337, "c": 4.122}, "sites": [["Ti", "4c", 0, 0.1483, 0.25], ["Cu", "4c", 0, 0.545, 0.25], ["Cu", "4c", 0, 0.7514, 0.25], ["Cu", "4c", 0, 0.9545, 0.25], ["Ga", "4c", 0, 0.3527, 0.25]], "relaxed_in": "r²SCAN", "starting_structure": "a calculated one from the Alexandria database"}, "values": {"filled_shells": {"Ti 3d": {"electrons_per_atom": 3.1, "centre_eV": -2.11, "lower_mark_eV": -5.3, "upper_mark_eV": -0.3}, "Cu 3d": {"electrons_per_atom": 9.7, "centre_eV": -3.54, "lower_mark_eV": -4.6, "upper_mark_eV": -2.3}, "Ga 4s": {"electrons_per_atom": 1.3, "centre_eV": -7.44, "lower_mark_eV": -9.5, "upper_mark_eV": -2.3}, "Ga 4p": {"electrons_per_atom": 3.0, "centre_eV": -3.66, "lower_mark_eV": -6.6, "upper_mark_eV": -0.9}}, "states_at_the_fermi_level_per_eV_per_atom": 0.38, "mean_states_per_eV_per_atom_in_ranges_from_the_fermi_level": {"−1.5 to 0 eV": 0.48, "−0.3 to 0 eV": 0.42, "0 to 0.3 eV": 0.3, "0 to 1.5 eV": 0.66}, "shares_at_the_fermi_level_percent": {"Ti 3d": 57, "Cu 3d": 16, "Ga 4p": 8, "Ga 4s": 1, "the rest": 18}, "states_at_the_fermi_level_per_eV_per_atom_of_its_element": {"Ti 3d": 1.07, "Cu 3d": 0.098, "Ga 4s": 0.025, "Ga 4p": 0.16}}, "ground_state": {"method": "r²SCAN", "program": "our DFT code", "energy_above_hull_meV_per_atom": 41, "magnetic_order": "none"}, "notes_on_the_results": {"notes": ["Within 1.5 eV of the Fermi level the density of states, per eV and atom and averaged over about 0.1 eV, is highest (1.17) at +1.15 eV. Within 1.5 eV of the Fermi level it is lowest (0.26) at +0.30 eV."]}, "run_times": {"this_property": ["Our DFT code, r²SCAN single point with density of states (10 atoms, 9×9×9 k-mesh, 4,624-point k-mesh for the density of states): 53 s on 16 vCPUs (AMD EPYC)."]}}